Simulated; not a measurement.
{"formula": "Cu3NbSe4", "space_group": "P-43m", "property": "dielectric response", "method": {"name": "r²SCAN perturbation theory, at 0 K", "program": "dft"}, "notes": ["Our six compounds of Cu had electronic permittivities 15 to 38% too high.", "The indices and the reflectance, at normal incidence, hold well below the gap and above the vibrations, and the polarisability is by Clausius and Mossotti's relation.", "Tensors have x along a and y in the plane of a and b, and a Born tensor is that of the atom at its site's listed position, with a row for each direction of the field.", "The listed frequencies are harmonic, at Γ and transverse, with each degenerate set given once. Stability away from Γ wasn't calculated.", "The static permittivity is for a cell that keeps its shape, so it leaves out any part from a piezoelectric strain.", "The remaining notes are on the crystal's structure and ground state.", "r²SCAN puts Cu's and Ag's filled d levels too high, so such a compound's gap is typically 0.6 to 1.1 eV too narrow, and can close."], "caution": "Some of these results are doubtful; see the notes after them.", "values": {"static_permittivity": 7.21, "electronic_permittivity": 6.94, "ionic_permittivity": 0.27, "refractive_index": 2.64, "principal_refractive_indices": [2.635, 2.635, 2.635], "birefringence": 0.0, "reflectance_below_the_gap": 0.202, "electronic_polarisability_Å3_per_formula_unit": 28.8, "static_permittivity_tensor": [[7.21, 0, 0], [0, 7.21, 0], [0, 0, 7.21]], "electronic_permittivity_tensor": [[6.94, 0, 0], [0, 6.94, 0], [0, 0, 6.94]], "born_charges_e": [{"site": "Cu", "mean": 0.28, "tensor": [[0.11, 0, 0], [0, 0.37, 0], [0, 0, 0.37]]}, {"site": "Nb", "mean": 1.7}, {"site": "Se", "mean": -0.64, "tensor": [[-0.64, -0.48, -0.48], [-0.48, -0.64, -0.48], [-0.48, -0.48, -0.64]]}], "infrared_active_frequencies_cm-1": [134, 143, 184, 316], "permittivity_that_each_adds": [0.01, 0.03, 0.03, 0.2], "other_optical_frequencies_cm-1": [77, 169, 170, 242], "highest_polar_longitudinal_frequency_cm-1": 320}, "structure": {"cell": {"a": 5.663}, "sites": [["Cu", "3c", 0, 0.5, 0.5], ["Nb", "1b", 0.5, 0.5, 0.5], ["Se", "4e", 0.2505, 0.2505, 0.2505]], "relaxed_in": "r²SCAN", "starting_structure": "a calculated one from the Materials Project"}, "ground_state": {"method": "r²SCAN", "program": "dft", "energy_above_hull_meV_per_atom": 0, "magnetic_order": "none"}, "notes_on_the_results": {"notes": ["The k-mesh may be coarse for the vibrations. It wasn't refined further, since a small error in their forces would change the static permittivity by under 4%.", "Of the 0.27 that the ions add to the mean permittivity, 0.20 comes from the vibration at 316 cm⁻¹ (kinetic energy 55% Nb and 39% Se), 0.03 from that at 143 cm⁻¹ (48% Cu and 48% Se) and 0.03 from that at 184 cm⁻¹ (60% Cu and 40% Se). The polar vibrations' mean frequency, weighted by what each adds and taken over inverse squares, is 241 cm⁻¹. That leaves out those under 143 cm⁻¹, which together add only 0.01.", "The lowest optical vibration's kinetic energy is 61% Cu and 39% Se, and the highest one's 55% Nb and 39% Se."], "on_the_method": {"known_error": "In our tests against measurements, in r²SCAN, electronic permittivities over 5, in transition metals' compounds, were typically 16% too high (12 crystals), and static ones under 20 in those compounds were 13% off (10, mostly measured at room temperature)."}}, "run_times": {"this_property": ["r²SCAN DFPT Γ-point phonons, permittivity and Born charges with their ground state (8 atoms, 5×5×5 k-mesh, further k-points of its own for the field's response): 26 s on 16 vCPUs (AMD EPYC)."]}}